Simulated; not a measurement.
{"formula": "C11H19NO8", "space_group": "P2_1", "property": "band gap", "method": {"name": "HSE06, without phonons or spin–orbit coupling, but for the values that name the coupling", "program": "dft", "known_error": "In our tests on crystals of molecules or rare-gas atoms, HSE06's gap was 2 to 4.6 eV narrower than our G₀W₀'s and 3.8 narrower than one measured band gap, though 0.3 above one edge of absorption."}, "notes": ["Coordinates of k are in the reciprocal axes of the conventional cell."], "structure": {"cell": {"a": 7.236, "b": 8.884, "c": 10.034, "beta": 95.68}, "sites": [["C", "2a", 0.006, 0, 0.218], ["C", "2a", 0.0373, 0.4274, 0.3498], ["C", "2a", 0.0516, 0.8884, 0.135], ["C", "2a", 0.1179, 0.3456, 0.9542], ["C", "2a", 0.183, 0.5437, 0.8236], ["C", "2a", 0.1901, 0.1898, 0.9163], ["C", "2a", 0.2, 0.6445, 0.4508], ["C", "2a", 0.2874, 0.3856, 0.5224], ["C", "2a", 0.3535, 0.4781, 0.299], ["C", "2a", 0.3725, 0.1464, 0.9946], ["C", "2a", 0.4703, 0.4241, 0.6042], ["H", "2a", 0.0125, 0.9979, 0.7345], ["H", "2a", 0.0522, 0.3105, 0.3208], ["H", "2a", 0.0582, 0.9379, 0.5734], ["H", "2a", 0.0817, 0.1093, 0.9376], ["H", "2a", 0.0986, 0.3471, 0.061], ["H", "2a", 0.1061, 0.6435, 0.5289], ["H", "2a", 0.141, 0.7081, 0.3641], ["H", "2a", 0.1771, 0.3845, 0.5891], ["H", "2a", 0.2284, 0.0396, 0.3466], ["H", "2a", 0.2994, 0.2717, 0.4828], ["H", "2a", 0.3108, 0.8408, 0.1954], ["H", "2a", 0.2984, 0.5513, 0.2174], ["H", "2a", 0.3222, 0.2383, 0.7598], ["H", "2a", 0.3348, 0.6878, 0.4891], ["H", "2a", 0.3585, 0.3622, 0.2639], ["H", "2a", 0.4077, 0.0326, 0.9626], ["H", "2a", 0.4892, 0.5174, 0.3404], ["H", "2a", 0.4836, 0.1423, 0.1766], ["H", "2a", 0.4816, 0.2233, 0.9675], ["O", "2a", 0.0938, 0.0662, 0.3268], ["O", "2a", 0.2044, 0.8085, 0.1286], ["O", "2a", 0.2103, 0.1819, 0.7782], ["O", "2a", 0.2537, 0.4579, 0.9289], ["O", "2a", 0.2758, 0.641, 0.7754], ["O", "2a", 0.3564, 0.1515, 0.1338], ["O", "2a", 0.4257, 0.0245, 0.4324], ["O", "2a", 0.503, 0.341, 0.706], ["N", "2a", 0.2233, 0.4854, 0.4062]], "relaxed_in": "r²SCAN+rVV10", "starting_structure": "a measured one from the Crystallography Open Database"}, "values": {"band_gap_eV": 4.72, "gap_type": "indirect, but nearly direct", "valence_top_at": "zone-boundary point k = (0.5, 0, 0)", "conduction_bottom_at": "Γ", "least_direct_gap_eV": 4.74, "least_direct_gap_at": "Γ", "band_gap_with_spin_orbit_eV": 4.72}, "ground_state": {"method": "r²SCAN+rVV10", "program": "dft", "energy_above_hull_meV_per_atom": 199, "band_gap_eV": 3.76, "magnetic_order": "none"}, "notes_on_the_results": {"notes": ["Spin–orbit coupling doesn't change the gap in r²SCAN on this structure, and so is taken not to change HSE06's.", "The remaining notes are on the crystal's structure and ground state.", "Its volume ends 6% smaller than in the measured structure from which it began. The calculation leaves out thermal and zero-point expansion."]}, "run_times": {"this_property": ["HSE06 single point with band energies (78 atoms, 12 k-points, bands at 6 k-points): 69 s on 16 vCPUs (Intel Xeon).", "r²SCAN single point, 2 runs (78 atoms): 19 s (16 k-points) and 37 s (60 k-points) on 16 vCPUs (Intel Xeon).", "r²SCAN single point with band energies, 2 runs (78 atoms, 16 k-points): 35 s (bands at 20 k-points) and 41 s (bands at 69 k-points) on 16 vCPUs.", "r²SCAN+SOC single point with band energies (78 atoms, 16 k-points, with a search for the band edges over many further k-points): 2.5 min on 16 vCPUs (AMD EPYC).", "Together these used 94 vCPU-minutes.", "Of these, the runs added for a study of the band edges with spin–orbit coupling (methods run: r²SCAN, r²SCAN+SOC) used 76 vCPU-minutes.", "A calculation may also rest on runs that weren't added for it."]}}